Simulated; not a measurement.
{"formula": "Ra2AtBrF2", "space_group": "P4mm", "property": "spin–orbit splittings at the band edges", "method": {"name": "r²SCAN with spin–orbit coupling", "program": "dft", "known_error": "In our tests on 11 semiconductors with no atom heavier than tellurium, r²SCAN's split-off energies were typically 5% under the measured ones (in Carrier and Wei, arXiv:cond-mat/0403409), while its gaps are usually too narrow, and its spin splittings have had only one test against measurement (Sakano et al., arXiv:1205.3005)."}, "notes": ["The bands, and so the gap, were made self-consistent with spin–orbit coupling, with no atom moved.", "The remaining notes are on the crystal's structure and ground state.", "Nearly all the compounds of At and Ra from which the hull is built are copies of like elements' compounds, so a missing competing phase is likelier than usual.", "Spin–orbit coupling, left out unless a result names it, is strong in At. In our r²SCAN tests it raised four astatides' formation energies by 0.2 eV per At atom, lowered KAtF₄'s by as much, and narrowed the astatides' gaps by up to 0.9 eV.", "The gap of a halide in r²SCAN+rVV10 is typically 25 to 35% too narrow, by our tests.", "With spin–orbit coupling a gap in r²SCAN+rVV10 is usually too narrow, so it needn't be nearer the real one than the gap without."], "values": {"r²SCAN_gap_without_the_coupling_eV": 4.48, "r²SCAN_gap_with_the_coupling_eV": 3.65, "valence_top_at": "Γ", "conduction_bottom_at": "Γ", "valence_spin_splitting_meV": 0, "valence_spin_splitting_coefficient_α_eV_Å": "under 0.05", "conduction_spin_splitting_meV": 0, "conduction_spin_splitting_coefficient_α_eV_Å": "under 0.05"}, "structure": {"cell": {"a": 4.713, "c": 8.145}, "sites": [["Ra", "1a", 0, 0, 0], ["Ra", "1b", 0.5, 0.5, 0.3444], ["At", "1a", 0, 0, 0.5453], ["Br", "1b", 0.5, 0.5, 0.8658], ["F", "2c", 0.5, 0, 0.1792]], "relaxed_in": "r²SCAN+rVV10", "starting_structure": "a guess, made by putting other elements into another crystal's structure, with its cell estimated from like compounds, by learned potentials and a fit to DFT's volumes"}, "ground_state": {"method": "r²SCAN+rVV10", "program": "dft", "energy_above_hull_meV_per_atom": 17, "magnetic_order": "none"}, "notes_on_the_results": {"notes": ["Without the coupling, the valence edge at Γ has three levels within 309 meV. With it, the second pair of levels there lies 390 meV lower than the first, and the third 1.66 eV lower. The closest fit to one threefold level has a split-off energy of 1.45 eV. That doesn't count as a value, since levels so far apart may be unrelated, and fit by chance.", "Without the coupling, the conduction edge isn't a threefold level that lies clear of the other bands, so it gets no split-off energy.", "Spins at the valence edge: the band's two branches lie within 1 meV of each other. Near Γ they have no splitting that is linear in k, or one with a coefficient under 0.05 eV Å. The fit gives about 0.013, which is too small to be resolved here.", "Spins at the conduction edge: the band's two branches lie within 1 meV of each other. Near Γ they have no splitting that is linear in k, or one with a coefficient under 0.05 eV Å. The fit gives about 0.005, which is too small to be resolved here."]}, "run_times": {"this_property": ["r²SCAN single point, 2 runs (6 atoms): 7 s (75 k-points) and 13 s (192 k-points) on 4 vCPUs (Intel Xeon).", "r²SCAN single point with band energies, 2 runs (6 atoms, 75 k-points): 10 s (bands at 3 k-points) and 19 s (bands at 58 k-points) on 4 vCPUs (Intel Xeon).", "r²SCAN+SOC single point with band energies (6 atoms, 75 k-points, with a search for the band edges over many further k-points): 68 s on 16 vCPUs (Intel Xeon).", "Together these used 21 vCPU-minutes."]}}